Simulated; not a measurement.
{"formula": "NaCa2Si3O8(OH)", "space_group": "P-1", "property": "point defect", "of": {"defect": "interstitial Si"}, "method": {"name": "r²SCAN supercell at one k-point, searched from several starting structures in PBEsol, corrected for its size, and set against HSE06's band edges", "program": "VASP 6.6.1, with our DFT code for the band edges and the permittivity, and pydefect 0.10.1 for the correction"}, "notes": ["Charges from +4 to −2 were calculated, in a supercell of 96 atoms whose images lie 10.0 Å apart. There, at one mean-value k-point, away from Γ, VASP relaxed 26 defect structures with PBEsol, and then, with r²SCAN, the best at each charge that the defect held. A relaxation stops, often at its first step in the second functional, once it is predicted to gain under 4 meV more in the first or 8 meV in the second, and that gain is counted. One that runs out of steps may have up to 50 meV left. The size correction (after Kumagai and Oba) uses a static permittivity of 5.9 to 8.0 by axis.", "The remaining notes are on the crystal's structure and ground state.", "The gap in r²SCAN is typically 20 to 30% too narrow, by our tests."], "structure": {"cell": {"a": 7.027, "b": 7.033, "c": 7.971, "alpha": 102.44, "beta": 95.27, "gamma": 90.71}, "sites": [["Na", "2i", 0.1579, 0.2444, 0.4459], ["Ca", "2i", 0.3572, 0.9049, 0.1441], ["Ca", "2i", 0.3588, 0.4159, 0.1528], ["H", "2i", 0.032, 0.1354, 0.1639], ["Si", "2i", 0.1536, 0.5466, 0.784], ["Si", "2i", 0.1637, 0.0989, 0.7797], ["Si", "2i", 0.3552, 0.7645, 0.5486], ["O", "2i", 0.0405, 0.9946, 0.1858], ["O", "2i", 0.0431, 0.3464, 0.1808], ["O", "2i", 0.1137, 0.3085, 0.7346], ["O", "2i", 0.2256, 0.5895, 0.6022], ["O", "2i", 0.2263, 0.9644, 0.5986], ["O", "2i", 0.3224, 0.6038, 0.9388], ["O", "2i", 0.3267, 0.1125, 0.936], ["O", "2i", 0.3746, 0.7132, 0.3458], ["O", "2i", 0.4461, 0.2028, 0.3296]], "relaxed_in": "r²SCAN", "starting_structure": "a measured one from the Crystallography Open Database"}, "values": {"host_band_gap_eV": 6.76, "stable_charges": [4, 2, 1, 0, -1, -2], "transition_levels": [{"charges": "+4/+2", "above_valence_band_eV": 3.0, "below_conduction_band_eV": 3.76}, {"charges": "+2/+1", "above_valence_band_eV": 4.56, "below_conduction_band_eV": 2.2}, {"charges": "+1/0", "above_valence_band_eV": 4.57, "below_conduction_band_eV": 2.19}, {"charges": "0/-1", "above_valence_band_eV": 4.81, "below_conduction_band_eV": 1.95}, {"charges": "-1/-2", "above_valence_band_eV": 6.11, "below_conduction_band_eV": 0.65}], "formation_energy_with_fermi_level_at_valence_band_top_eV": {"+4": -4.89, "+3": -1.16, "+2": 1.11, "+1": 5.67, "0": 10.24, "-1": 15.05, "-2": 21.16}, "formation_energy_with_fermi_level_in_mid_gap_eV": 7.87, "growth_for_these_energies": {"favours_the_defect": "most", "chemical_potentials_from_elements_at_0_K_eV": {"Si": -4.26}, "in_equilibrium_with": ["H₂ gas at 1000 K and 1 bar", "solid CaSiO₃ from the Materials Project", "solid Na₂Si₂O₅ from the Materials Project", "solid SiO₂ from the Materials Project"]}, "opposite_growth": {"chemical_potentials_from_elements_at_0_K_eV": {"Si": -7.32}, "in_equilibrium_with": ["O₂ gas at 1000 K and 1 bar", "solid Ca₆Si₃O₁₁(OH)₂ from the Materials Project", "solid Na₂Ca₃Si₃O₁₀ from the Materials Project", "solid NaCaSiO₃(OH) from the Materials Project"], "adds_to_formation_energy_eV": 3.06}, "unpaired_electrons": {"+4": 0, "+2": 0, "+1": 1, "0": 0, "-1": 1, "-2": 0}, "capture_of_a_carrier": {"charge_before": 1, "captures": "hole", "zero_phonon_line_eV": 4.56, "relaxation_energy_eV": 2.06, "mean_phonon_energy_meV": 69, "huang_rhys_factor": 29.8, "classical_barrier_to_nonradiative_capture_eV": 0.76, "emission_peak_if_radiative_eV": 2.5, "emission_width_at_300_K_eV": 0.95}}, "ground_state": {"method": "r²SCAN", "program": "our DFT code", "energy_above_hull_meV_per_atom": 0, "magnetic_order": "none"}, "notes_on_the_results": {"notes": ["Aligned by the mean electrostatic potential, HSE06's valence-band top lies 0.81 eV below r²SCAN's, and its conduction-band bottom 0.28 eV above r²SCAN's, whose gap is 5.66 eV with the supercell's settings. Unless it is said below, a deep level stays put while those edges move, so its depth changes by that edge's shift.", "The level (+4/+2) takes more than one electron at once (negative U), and there the charge +3 lies 0.73 eV higher.", "At a charge of +2, it has 3 O at 1.73 to 1.83 Å, and one H atom has moved 1.1 Å off its site. At a charge of +1, with one unpaired electron and 46% of the atoms' spin on one Si, it has 2 O at 1.72 to 1.78 Å, and 2 H atoms have moved 1.0 to 1.1 Å off their sites. At a charge of +4, it has 6 O at 1.73 to 2.02 Å, and one H atom has moved 1.1 Å off its site. At a charge of 0, it has 1 O at 1.59 Å, and 2 O atoms have moved 1.1 Å off their sites. At a charge of −1, with one unpaired electron and 46% of the atoms' spin on one Si, it has 1 O at 1.64 Å, and 2 O atoms have moved 1.1 to 1.4 Å off their sites.", "From its element at 0 K, whatever else that would form, it costs 4.26 eV less.", "At a charge of +1 the defect can capture a hole from the valence-band top, which frees 4.56 eV. The atoms then move, by 4.1 amu^½ Å in mass-weighted distance, and give 2.06 eV to phonons, so the emission peaks at 2.50 eV. Of that relaxation, 0.48 eV is the correction for the cell's size, mostly for the ions' polarisation beyond it. The motion and its forces are only those within the cell. By the forces that set off that motion, the phonons' mean energy is 69 meV, and so the Huang–Rhys factor is 30. That makes the band 0.89 eV wide at half its height in the cold, and 0.95 eV at 300 K. The two states' parabolas cross 0.76 eV up, which is the classical barrier to capture without light. Any error in HSE06's gap passes into these energies. Stiff modes rule the phonons' mean energy, so the Huang–Rhys factor is a lower bound. The hole is taken from its band's edge, though by this method it first traps itself in this crystal, by 1.15 eV, which would lower the zero-phonon line by as much. In our tests in GaN, this method's emission peaks were 0.15 to 0.9 eV too low.", "H₂ and O₂ are taken as no richer than at 1000 K and 1 bar, and all else is at 0 K. With the Fermi level less than 1.22 eV above the valence-band top its energy is below zero, so it would form until it had pushed the Fermi level back.", "The size correction reaches 4.7 eV, so the energy at a charge of +4 and +3 is less sure. The charges +1 and 0 are stable by 0.12 eV at most, which is within this method's error, so they may not all be stable. Its structure at a charge of −2 isn't described here, and may differ by bonds that are broken or made. Each charge's spin was chosen at a k-point that splits degenerate levels, and in PBEsol unless another came close there, so a higher one may be the true one. Only its likeliest places were calculated, so a lower one may have been missed. Only the nearest neighbours are listed, so longer bonds may be left out. HSE06 often makes so wide a gap too narrow, by a few tenths of an eV or, in the widest, by over 2 eV, so levels may lie further from one edge or both than is given, and one just inside the true gap may be missed. The edges' error also passes into the formation energies of charged states, and of those with a shallow or localised carrier."], "on_the_method": {"known_error": "This sort of defect wasn't checked systematically, but donors' levels deeper than 0.1 eV were 0.4 eV from measured ones on average, and anion vacancies' 0.6 eV; formation energies were 0.5 eV off for Schottky and Frenkel pairs, nearly all in halides, and a like calculation of neutral oxygen vacancies was 0.8 eV off."}}, "run_times": {"this_property": ["Our DFT code, r²SCAN single point (32 atoms, 24 k-points): 13 s on 4 vCPUs (Intel Xeon 6975P-C).", "Our DFT code, HSE06 single point with band energies (32 atoms, 18 k-points, bands at 3 k-points): 2.7 min on 16 vCPUs (AMD EPYC).", "Our DFT code, r²SCAN single point with band energies (32 atoms, 48 k-points, bands at 4 k-points): 10 s on 16 vCPUs (AMD EPYC).", "Our DFT code, r²SCAN DFPT Γ-point phonons, permittivity and Born charges with their ground state (32 atoms, 24 k-points, further k-points of its own for the field's response): 69 s on 16 vCPUs (AMD EPYC).", "pydefect, finite-size charge corrections, 30 runs: 2 to 3 s each on 4 vCPUs, summing to 77 s.", "Its runs, timed or not, include those on the perfect crystal, and any on an element, but not those behind its hull of competing phases."]}}